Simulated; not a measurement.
{"formula": "Bi2AlTe2BrCl4", "space_group": "C2/c", "property": "band gap", "method": {"name": "HSE06, without phonons or spin–orbit coupling, but for the values that name the coupling", "program": "dft", "known_error": "In our tests on 56 compounds of Tl, Pb or Bi, HSE06 without spin–orbit coupling missed the measured gap by 0.5 eV on average, and was usually too wide."}, "notes": ["The change that spin–orbit coupling makes to the gap is from HSE06 made self-consistent with it.", "The gap with the coupling is the one to compare with measurement.", "In our tests on 16 gaps under 4 eV, HSE06 with the coupling was 0.2 eV narrower than measured on average, and it can be 1 eV narrower in an ionic crystal.", "Coordinates of k are in the reciprocal axes of the conventional cell.", "The remaining notes are on the crystal's structure and ground state.", "The ground state's band edges weren't searched for again with spin–orbit coupling, so its gap with that may be too wide. The ground state's two gaps alone don't show whether spin–orbit coupling has inverted the bands."], "structure": {"cell": {"a": 21.138, "b": 8.539, "c": 13.392, "beta": 99.06}, "sites": [["Bi", "8f", 0.0614, 0.1273, 0.1128], ["Bi", "8f", 0.067, 0.378, 0.6124], ["Al", "8f", 0.2339, 0.3757, 0.1754], ["Te", "8f", 0.0736, 0.3729, 0.9585], ["Te", "8f", 0.0798, 0.1234, 0.4641], ["Br", "4e", 0, 0.3749, 0.25], ["Br", "4e", 0, 0.8754, 0.25], ["Cl", "8f", 0.1658, 0.13, 0.766], ["Cl", "8f", 0.1691, 0.3846, 0.2831], ["Cl", "8f", 0.2097, 0.1614, 0.0923], ["Cl", "8f", 0.2159, 0.4177, 0.5829]], "relaxed_in": "r²SCAN+rVV10", "starting_structure": "a measured one from the Crystallography Open Database"}, "values": {"band_gap_eV": 1.55, "gap_type": "direct", "valence_top_at": "zone-boundary point k = (1, 0, 0)", "conduction_bottom_at": "zone-boundary point k = (1, 0, 0)", "least_direct_gap_eV": 1.55, "band_gap_with_spin_orbit_eV": 0.66, "least_direct_gap_with_spin_orbit_eV": 0.66}, "ground_state": {"method": "r²SCAN+rVV10", "program": "dft", "energy_above_hull_meV_per_atom": 2, "band_gap_eV": 1.22, "band_gap_with_spin_orbit_eV": 0.43, "magnetic_order": "none"}, "notes_on_the_results": {"notes": ["The valence bands are as high at Γ, to within 0.01 eV."]}, "run_times": {"this_property": ["HSE06 single point with band energies, 2 runs (40 atoms): 43 s (6 k-points, bands at 2 k-points) and 54 s (9 k-points, bands at 3 k-points) on 32 vCPUs (AMD EPYC).", "HSE06+SOC single point with band energies (40 atoms, 9 k-points, bands at 1 k-point): 4.1 min on 32 vCPUs (AMD EPYC).", "Together these used 3.0 vCPU-hours."]}}